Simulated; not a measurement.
{"series": "On the (110) face of a rutile difluoride, a metal atom takes 2 Cl in exchange for the surface's halide", "what_changes": "the compound", "about": "These values are gathered from the members' own records, and the series may have further members that aren't given here. A pair of members is compared in the methods that have both. The methods disagree on it if two put it in opposite orders, each by more than any stated margin, and it's otherwise too close to tell if one is within that margin. Signs are counted likewise. A percentage is null where the mean size is within the margin. Agreement between methods doesn't show that they're right.", "quantities": [{"quantity": "the energy to take up the last ligand from its acid, in eV", "methods_and_checks": ["A model of a step in thermal atomic layer etching. Materials and reagents are varied systematically, so this pair needn't be a known or workable etch. Each value is the energy of its equation's right side less the left, so a large positive one is a very unfavourable step. What isn't in square brackets is a gas. Each gas is the one written molecule, though some would condense or form dimers, as those of Al and Ga do strongly. Plane-wave PAW DFT, with no zero-point terms. Learned potentials proposed the structures, r²SCAN+rVV10 converged them, and any other method is a single point on those. RPBE has no dispersion term, so can put a state that dispersion binds, as it does a large adsorbed molecule, far too high. This sort missed our check against the temperatures at which chlorosilanes and TiCl₄ begin to etch fluoride powders, which tests only an order. Over 17 cases, the energy of an atom's whole removal from one flat face in r²SCAN+rVV10 put 28 of 38 like pairs (74%) in the measured order, where the mark was 75% and chance gives 50%. Those cases rest on seven slabs, and no other ligand or sort of surface was tested. With two or more ligands on the atom, one search alone can miss a far lower form. "], "members": [{"member": "CoF₂", "note": "[Co with 1 Cl] + HCl → [Co with 2 Cl] + HF. HSE06-D3(BJ), RPBE and rev-vdW-DF2 are less sure here. Its own record lists a doubt.", "r²SCAN+rVV10": -0.31, "HSE06-D3(BJ)": -0.32, "rev-vdW-DF2": -0.35, "RPBE": -0.03}, {"member": "MgF₂", "note": "No reliable value was found."}, {"member": "NiF₂", "note": "No reliable value was found."}, {"member": "ZnF₂", "note": "[Zn with 1 Cl] + HCl → [Zn with 2 Cl] + HF.", "r²SCAN+rVV10": -0.3, "HSE06-D3(BJ)": -0.38, "rev-vdW-DF2": -0.26, "RPBE": 0.03, "ωB97M-V": -0.27}], "agreement": {"margin": 0.03, "all methods but RPBE": {"on_each_member's_sign": {"agree": 2, "disagree": 0}, "on_each_pair's_order": {"agree": 0, "disagree": 1}}, "all methods": {"on_each_member's_sign": {"agree": 0, "disagree": 0, "too_close_to_tell": 2}, "on_each_pair's_order": {"agree": 0, "disagree": 1}}, "HSE06-D3(BJ) against r²SCAN+rVV10": {"on_each_member's_sign": {"agree": 2, "disagree": 0}, "on_each_pair's_order": {"agree": 0, "disagree": 0, "too_close_to_tell": 1}, "mean_difference": -0.045, "mean_absolute_difference_as_percent_of_the_mean_size": 14.8, "mean_absolute_difference_in_changes_between_members_as_percent_of_their_mean_size": null}, "rev-vdW-DF2 against r²SCAN+rVV10": {"on_each_member's_sign": {"agree": 2, "disagree": 0}, "on_each_pair's_order": {"agree": 0, "disagree": 0, "too_close_to_tell": 1}, "mean_difference": 0.0, "mean_absolute_difference_as_percent_of_the_mean_size": 13.1, "mean_absolute_difference_in_changes_between_members_as_percent_of_their_mean_size": null}, "RPBE against r²SCAN+rVV10": {"on_each_member's_sign": {"agree": 0, "disagree": 0, "too_close_to_tell": 2}, "on_each_pair's_order": {"agree": 0, "disagree": 0, "too_close_to_tell": 1}, "mean_difference": 0.305, "mean_absolute_difference_as_percent_of_the_mean_size": 100.0, "mean_absolute_difference_in_changes_between_members_as_percent_of_their_mean_size": null}}}, {"quantity": "the energy for the atom to leave with its ligands, in eV", "methods_and_checks": ["A model of a step in thermal atomic layer etching. Materials and reagents are varied systematically, so this pair needn't be a known or workable etch. Each value is the energy of its equation's right side less the left, so a large positive one is a very unfavourable step. What isn't in square brackets is a gas. Each gas is the one written molecule, though some would condense or form dimers, as those of Al and Ga do strongly. Plane-wave PAW DFT, with no zero-point terms. Learned potentials proposed the structures, r²SCAN+rVV10 converged them, and any other method is a single point on those. RPBE has no dispersion term, so can put a state that dispersion binds, as it does a large adsorbed molecule, far too high. This sort missed our check against the temperatures at which chlorosilanes and TiCl₄ begin to etch fluoride powders, which tests only an order. Over 17 cases, the energy of an atom's whole removal from one flat face in r²SCAN+rVV10 put 28 of 38 like pairs (74%) in the measured order, where the mark was 75% and chance gives 50%. Those cases rest on seven slabs, and no other ligand or sort of surface was tested. With two or more ligands on the atom, one search alone can miss a far lower form. "], "members": [{"member": "CoF₂", "note": "[Co with 2 Cl] → [vacancy] + CoCl₂. In r²SCAN+rVV10 the vacancy can heal by 0.5 eV. HSE06-D3(BJ), RPBE and rev-vdW-DF2 are less sure here. Its own record lists a doubt.", "r²SCAN+rVV10": 4.2, "HSE06-D3(BJ)": 3.88, "rev-vdW-DF2": 3.13, "RPBE": 1.27}, {"member": "MgF₂", "note": "[Mg with 2 Cl] → [vacancy] + MgCl₂. By a learned potential, the surface with 2 Cl on its Mg atom and 2 F fewer is metastable by about 0.5 eV. In r²SCAN+rVV10 the vacancy can heal by 1.0 eV.", "r²SCAN+rVV10": 4.67, "HSE06-D3(BJ)": 4.56, "rev-vdW-DF2": 3.9, "RPBE": 2.41, "ωB97M-V": 4.49}, {"member": "NiF₂", "note": "No reliable value was found."}, {"member": "ZnF₂", "note": "[Zn with 2 Cl] → [vacancy] + ZnCl₂. In r²SCAN+rVV10 the vacancy can heal by 0.7 eV.", "r²SCAN+rVV10": 3.27, "HSE06-D3(BJ)": 2.82, "rev-vdW-DF2": 2.43, "RPBE": 0.66, "ωB97M-V": 3.06}], "agreement": {"margin": 0.03, "all methods but RPBE": {"on_each_member's_sign": {"agree": 3, "disagree": 0}, "on_each_pair's_order": {"agree": 3, "disagree": 0}}, "all methods": {"on_each_member's_sign": {"agree": 3, "disagree": 0}, "on_each_pair's_order": {"agree": 3, "disagree": 0}}, "HSE06-D3(BJ) against r²SCAN+rVV10": {"on_each_member's_sign": {"agree": 3, "disagree": 0}, "on_each_pair's_order": {"agree": 3, "disagree": 0}, "mean_difference": -0.293, "mean_absolute_difference_as_percent_of_the_mean_size": 7.2, "mean_absolute_difference_in_changes_between_members_as_percent_of_their_mean_size": 24.3}, "rev-vdW-DF2 against r²SCAN+rVV10": {"on_each_member's_sign": {"agree": 3, "disagree": 0}, "on_each_pair's_order": {"agree": 3, "disagree": 0}, "mean_difference": -0.893, "mean_absolute_difference_as_percent_of_the_mean_size": 22.1, "mean_absolute_difference_in_changes_between_members_as_percent_of_their_mean_size": 21.4}, "ωB97M-V against r²SCAN+rVV10": {"on_each_member's_sign": {"agree": 2, "disagree": 0}, "on_each_pair's_order": {"agree": 1, "disagree": 0}, "mean_difference": -0.195, "mean_absolute_difference_as_percent_of_the_mean_size": 4.9, "mean_absolute_difference_in_changes_between_members_as_percent_of_their_mean_size": 2.1}, "RPBE against r²SCAN+rVV10": {"on_each_member's_sign": {"agree": 3, "disagree": 0}, "on_each_pair's_order": {"agree": 3, "disagree": 0}, "mean_difference": -2.6, "mean_absolute_difference_as_percent_of_the_mean_size": 64.3, "mean_absolute_difference_in_changes_between_members_as_percent_of_their_mean_size": 47.9}}}, {"quantity": "the energy of the whole removal from this site, in eV", "methods_and_checks": ["A model of a step in thermal atomic layer etching. Materials and reagents are varied systematically, so this pair needn't be a known or workable etch. Each value is the energy of its equation's right side less the left, so a large positive one is a very unfavourable step. What isn't in square brackets is a gas. Each gas is the one written molecule, though some would condense or form dimers, as those of Al and Ga do strongly. Plane-wave PAW DFT, with no zero-point terms. Learned potentials proposed the structures, r²SCAN+rVV10 converged them, and any other method is a single point on those. RPBE has no dispersion term, so can put a state that dispersion binds, as it does a large adsorbed molecule, far too high. This sort missed our check against the temperatures at which chlorosilanes and TiCl₄ begin to etch fluoride powders, which tests only an order. Over 17 cases, the energy of an atom's whole removal from one flat face in r²SCAN+rVV10 put 28 of 38 like pairs (74%) in the measured order, where the mark was 75% and chance gives 50%. Those cases rest on seven slabs, and no other ligand or sort of surface was tested. With two or more ligands on the atom, one search alone can miss a far lower form. "], "members": [{"member": "CoF₂", "note": "[surface] + 2 HCl → [vacancy] + CoCl₂ + 2 HF. In r²SCAN+rVV10 the vacancy can heal by 0.5 eV. HSE06-D3(BJ), RPBE and rev-vdW-DF2 are less sure here. Its own record lists a doubt.", "r²SCAN+rVV10": 3.44, "HSE06-D3(BJ)": 3.08, "rev-vdW-DF2": 2.29, "RPBE": 0.98}, {"member": "MgF₂", "note": "[surface] + 2 HCl → [vacancy] + MgCl₂ + 2 HF. In r²SCAN+rVV10 the vacancy can heal by 1.0 eV.", "r²SCAN+rVV10": 5.79, "HSE06-D3(BJ)": 5.43, "rev-vdW-DF2": 5.15, "RPBE": 4.03, "ωB97M-V": 5.54}, {"member": "NiF₂", "note": "[surface] + 2 HCl → [vacancy] + NiCl₂ + 2 HF. In r²SCAN+rVV10 the vacancy can heal by 0.9 eV. HSE06-D3(BJ) and rev-vdW-DF2 are less sure here.", "r²SCAN+rVV10": 4.35, "HSE06-D3(BJ)": 3.86, "rev-vdW-DF2": 2.84, "RPBE": 1.53, "ωB97M-V": 4.4}, {"member": "ZnF₂", "note": "[surface] + 2 HCl → [vacancy] + ZnCl₂ + 2 HF. In r²SCAN+rVV10 the vacancy can heal by 0.7 eV.", "r²SCAN+rVV10": 2.72, "HSE06-D3(BJ)": 2.14, "rev-vdW-DF2": 1.88, "RPBE": 0.61, "ωB97M-V": 2.5}], "agreement": {"margin": 0.03, "all methods but RPBE": {"on_each_member's_sign": {"agree": 4, "disagree": 0}, "on_each_pair's_order": {"agree": 6, "disagree": 0}}, "all methods": {"on_each_member's_sign": {"agree": 4, "disagree": 0}, "on_each_pair's_order": {"agree": 6, "disagree": 0}}, "HSE06-D3(BJ) against r²SCAN+rVV10": {"on_each_member's_sign": {"agree": 4, "disagree": 0}, "on_each_pair's_order": {"agree": 6, "disagree": 0}, "mean_difference": -0.448, "mean_absolute_difference_as_percent_of_the_mean_size": 11.0, "mean_absolute_difference_in_changes_between_members_as_percent_of_their_mean_size": 7.8}, "rev-vdW-DF2 against r²SCAN+rVV10": {"on_each_member's_sign": {"agree": 4, "disagree": 0}, "on_each_pair's_order": {"agree": 6, "disagree": 0}, "mean_difference": -1.03, "mean_absolute_difference_as_percent_of_the_mean_size": 25.4, "mean_absolute_difference_in_changes_between_members_as_percent_of_their_mean_size": 28.9}, "ωB97M-V against r²SCAN+rVV10": {"on_each_member's_sign": {"agree": 3, "disagree": 0}, "on_each_pair's_order": {"agree": 3, "disagree": 0}, "mean_difference": -0.14, "mean_absolute_difference_as_percent_of_the_mean_size": 4.0, "mean_absolute_difference_in_changes_between_members_as_percent_of_their_mean_size": 9.8}, "RPBE against r²SCAN+rVV10": {"on_each_member's_sign": {"agree": 4, "disagree": 0}, "on_each_pair's_order": {"agree": 6, "disagree": 0}, "mean_difference": -2.29, "mean_absolute_difference_as_percent_of_the_mean_size": 56.1, "mean_absolute_difference_in_changes_between_members_as_percent_of_their_mean_size": 34.9}}}, {"quantity": "the energy of the whole removal from the bulk crystal, in eV", "methods_and_checks": ["A model of a step in thermal atomic layer etching. Materials and reagents are varied systematically, so this pair needn't be a known or workable etch. Each value is the energy of its equation's right side less the left, so a large positive one is a very unfavourable step. What isn't in square brackets is a gas. Each gas is the one written molecule, though some would condense or form dimers, as those of Al and Ga do strongly. Plane-wave PAW DFT, with no zero-point terms. Learned potentials proposed the structures, r²SCAN+rVV10 converged them, and any other method is a single point on those. RPBE has no dispersion term, so can put a state that dispersion binds, as it does a large adsorbed molecule, far too high. This sort missed our check against the temperatures at which chlorosilanes and TiCl₄ begin to etch fluoride powders, which tests only an order. Over 17 cases, the energy of an atom's whole removal from one flat face in r²SCAN+rVV10 put 28 of 38 like pairs (74%) in the measured order, where the mark was 75% and chance gives 50%. Those cases rest on seven slabs, and no other ligand or sort of surface was tested. With two or more ligands on the atom, one search alone can miss a far lower form. "], "members": [{"member": "CoF₂", "note": "[Co's share of the crystal] + 2 HCl → CoCl₂ + 2 HF. Its own record lists a doubt.", "r²SCAN+rVV10": 2.19, "HSE06-D3(BJ)": 1.94, "rev-vdW-DF2": 1.42, "RPBE": 0.53}, {"member": "MgF₂", "note": "[Mg's share of the crystal] + 2 HCl → MgCl₂ + 2 HF.", "r²SCAN+rVV10": 3.96, "HSE06-D3(BJ)": 3.71, "rev-vdW-DF2": 3.54, "RPBE": 2.69, "ωB97M-V": 3.76}, {"member": "NiF₂", "note": "[Ni's share of the crystal] + 2 HCl → NiCl₂ + 2 HF.", "r²SCAN+rVV10": 2.39, "HSE06-D3(BJ)": 2.04, "rev-vdW-DF2": 1.32, "RPBE": 0.44, "ωB97M-V": 2.41}, {"member": "ZnF₂", "note": "[Zn's share of the crystal] + 2 HCl → ZnCl₂ + 2 HF.", "r²SCAN+rVV10": 1.54, "HSE06-D3(BJ)": 1.13, "rev-vdW-DF2": 0.96, "RPBE": 0.05, "ωB97M-V": 1.37}], "agreement": {"margin": 0.03, "all methods but RPBE": {"on_each_member's_sign": {"agree": 4, "disagree": 0}, "on_each_pair's_order": {"agree": 5, "disagree": 1}}, "all methods": {"on_each_member's_sign": {"agree": 4, "disagree": 0}, "on_each_pair's_order": {"agree": 5, "disagree": 1}}, "HSE06-D3(BJ) against r²SCAN+rVV10": {"on_each_member's_sign": {"agree": 4, "disagree": 0}, "on_each_pair's_order": {"agree": 6, "disagree": 0}, "mean_difference": -0.315, "mean_absolute_difference_as_percent_of_the_mean_size": 12.5, "mean_absolute_difference_in_changes_between_members_as_percent_of_their_mean_size": 7.8}, "rev-vdW-DF2 against r²SCAN+rVV10": {"on_each_member's_sign": {"agree": 4, "disagree": 0}, "on_each_pair's_order": {"agree": 5, "disagree": 1}, "mean_difference": -0.71, "mean_absolute_difference_as_percent_of_the_mean_size": 28.2, "mean_absolute_difference_in_changes_between_members_as_percent_of_their_mean_size": 28.7}, "ωB97M-V against r²SCAN+rVV10": {"on_each_member's_sign": {"agree": 3, "disagree": 0}, "on_each_pair's_order": {"agree": 3, "disagree": 0}, "mean_difference": -0.117, "mean_absolute_difference_as_percent_of_the_mean_size": 4.9, "mean_absolute_difference_in_changes_between_members_as_percent_of_their_mean_size": 9.1}, "RPBE against r²SCAN+rVV10": {"on_each_member's_sign": {"agree": 4, "disagree": 0}, "on_each_pair's_order": {"agree": 5, "disagree": 1}, "mean_difference": -1.59, "mean_absolute_difference_as_percent_of_the_mean_size": 63.2, "mean_absolute_difference_in_changes_between_members_as_percent_of_their_mean_size": 29.6}}}, {"quantity": "the energy to take up the last ligand from another reagent, in eV", "methods_and_checks": ["A model of a step in thermal atomic layer etching. Materials and reagents are varied systematically, so this pair needn't be a known or workable etch. Each value is the energy of its equation's right side less the left, so a large positive one is a very unfavourable step. What isn't in square brackets is a gas. Each gas is the one written molecule, though some would condense or form dimers, as those of Al and Ga do strongly. Plane-wave PAW DFT, with no zero-point terms. Learned potentials proposed the structures, r²SCAN+rVV10 converged them, and any other method is a single point on those. RPBE has no dispersion term, so can put a state that dispersion binds, as it does a large adsorbed molecule, far too high. This sort missed our check against the temperatures at which chlorosilanes and TiCl₄ begin to etch fluoride powders, which tests only an order. Over 17 cases, the energy of an atom's whole removal from one flat face in r²SCAN+rVV10 put 28 of 38 like pairs (74%) in the measured order, where the mark was 75% and chance gives 50%. Those cases rest on seven slabs, and no other ligand or sort of surface was tested. With two or more ligands on the atom, one search alone can miss a far lower form. "], "members": [{"member": "CoF₂", "note": "[Co with 1 Cl] + SiCl₄ → [Co with 2 Cl] + SiFCl₃. HSE06-D3(BJ), RPBE and rev-vdW-DF2 are less sure here. Its own record lists a doubt.", "r²SCAN+rVV10": -0.85, "HSE06-D3(BJ)": -0.76, "rev-vdW-DF2": -0.83, "RPBE": -0.49}, {"member": "MgF₂", "note": "No reliable value was found."}, {"member": "NiF₂", "note": "No reliable value was found."}, {"member": "ZnF₂", "note": "[Zn with 1 Cl] + SiCl₄ → [Zn with 2 Cl] + SiFCl₃.", "r²SCAN+rVV10": -0.85, "HSE06-D3(BJ)": -0.82, "rev-vdW-DF2": -0.74, "RPBE": -0.43, "ωB97M-V": -0.79}], "agreement": {"margin": 0.03, "all methods but RPBE": {"on_each_member's_sign": {"agree": 2, "disagree": 0}, "on_each_pair's_order": {"agree": 0, "disagree": 1}}, "all methods": {"on_each_member's_sign": {"agree": 2, "disagree": 0}, "on_each_pair's_order": {"agree": 0, "disagree": 1}}, "HSE06-D3(BJ) against r²SCAN+rVV10": {"on_each_member's_sign": {"agree": 2, "disagree": 0}, "on_each_pair's_order": {"agree": 0, "disagree": 0, "too_close_to_tell": 1}, "mean_difference": 0.06, "mean_absolute_difference_as_percent_of_the_mean_size": 7.1, "mean_absolute_difference_in_changes_between_members_as_percent_of_their_mean_size": null}, "rev-vdW-DF2 against r²SCAN+rVV10": {"on_each_member's_sign": {"agree": 2, "disagree": 0}, "on_each_pair's_order": {"agree": 0, "disagree": 0, "too_close_to_tell": 1}, "mean_difference": 0.065, "mean_absolute_difference_as_percent_of_the_mean_size": 7.6, "mean_absolute_difference_in_changes_between_members_as_percent_of_their_mean_size": null}, "RPBE against r²SCAN+rVV10": {"on_each_member's_sign": {"agree": 2, "disagree": 0}, "on_each_pair's_order": {"agree": 0, "disagree": 0, "too_close_to_tell": 1}, "mean_difference": 0.39, "mean_absolute_difference_as_percent_of_the_mean_size": 45.9, "mean_absolute_difference_in_changes_between_members_as_percent_of_their_mean_size": null}}}, {"quantity": "the energy of the whole removal from this site by that reagent, in eV", "methods_and_checks": ["A model of a step in thermal atomic layer etching. Materials and reagents are varied systematically, so this pair needn't be a known or workable etch. Each value is the energy of its equation's right side less the left, so a large positive one is a very unfavourable step. What isn't in square brackets is a gas. Each gas is the one written molecule, though some would condense or form dimers, as those of Al and Ga do strongly. Plane-wave PAW DFT, with no zero-point terms. Learned potentials proposed the structures, r²SCAN+rVV10 converged them, and any other method is a single point on those. RPBE has no dispersion term, so can put a state that dispersion binds, as it does a large adsorbed molecule, far too high. This sort missed our check against the temperatures at which chlorosilanes and TiCl₄ begin to etch fluoride powders, which tests only an order. Over 17 cases, the energy of an atom's whole removal from one flat face in r²SCAN+rVV10 put 28 of 38 like pairs (74%) in the measured order, where the mark was 75% and chance gives 50%. Those cases rest on seven slabs, and no other ligand or sort of surface was tested. With two or more ligands on the atom, one search alone can miss a far lower form. "], "members": [{"member": "CoF₂", "note": "[surface] + 2 SiCl₄ → [vacancy] + CoCl₂ + 2 SiFCl₃. In r²SCAN+rVV10 the vacancy can heal by 0.5 eV. HSE06-D3(BJ), RPBE and rev-vdW-DF2 are less sure here. Its own record lists a doubt.", "r²SCAN+rVV10": 2.35, "HSE06-D3(BJ)": 2.21, "rev-vdW-DF2": 1.33, "RPBE": 0.05}, {"member": "MgF₂", "note": "[surface] + 2 SiCl₄ → [vacancy] + MgCl₂ + 2 SiFCl₃. In r²SCAN+rVV10 the vacancy can heal by 1.0 eV.", "r²SCAN+rVV10": 4.71, "HSE06-D3(BJ)": 4.56, "rev-vdW-DF2": 4.19, "RPBE": 3.1, "ωB97M-V": 4.49}, {"member": "NiF₂", "note": "[surface] + 2 SiCl₄ → [vacancy] + NiCl₂ + 2 SiFCl₃. In r²SCAN+rVV10 the vacancy can heal by 0.9 eV. HSE06-D3(BJ) and rev-vdW-DF2 are less sure here.", "r²SCAN+rVV10": 3.27, "HSE06-D3(BJ)": 2.99, "rev-vdW-DF2": 1.88, "RPBE": 0.61, "ωB97M-V": 3.35}, {"member": "ZnF₂", "note": "[surface] + 2 SiCl₄ → [vacancy] + ZnCl₂ + 2 SiFCl₃. In r²SCAN+rVV10 the vacancy can heal by 0.7 eV.", "r²SCAN+rVV10": 1.63, "HSE06-D3(BJ)": 1.27, "rev-vdW-DF2": 0.92, "RPBE": -0.32, "ωB97M-V": 1.46}], "agreement": {"margin": 0.03, "all methods but RPBE": {"on_each_member's_sign": {"agree": 4, "disagree": 0}, "on_each_pair's_order": {"agree": 6, "disagree": 0}}, "all methods": {"on_each_member's_sign": {"agree": 3, "disagree": 1}, "on_each_pair's_order": {"agree": 6, "disagree": 0}}, "HSE06-D3(BJ) against r²SCAN+rVV10": {"on_each_member's_sign": {"agree": 4, "disagree": 0}, "on_each_pair's_order": {"agree": 6, "disagree": 0}, "mean_difference": -0.233, "mean_absolute_difference_as_percent_of_the_mean_size": 7.8, "mean_absolute_difference_in_changes_between_members_as_percent_of_their_mean_size": 7.8}, "rev-vdW-DF2 against r²SCAN+rVV10": {"on_each_member's_sign": {"agree": 4, "disagree": 0}, "on_each_pair's_order": {"agree": 6, "disagree": 0}, "mean_difference": -0.91, "mean_absolute_difference_as_percent_of_the_mean_size": 30.4, "mean_absolute_difference_in_changes_between_members_as_percent_of_their_mean_size": 28.7}, "ωB97M-V against r²SCAN+rVV10": {"on_each_member's_sign": {"agree": 3, "disagree": 0}, "on_each_pair's_order": {"agree": 3, "disagree": 0}, "mean_difference": -0.103, "mean_absolute_difference_as_percent_of_the_mean_size": 4.9, "mean_absolute_difference_in_changes_between_members_as_percent_of_their_mean_size": 9.7}, "RPBE against r²SCAN+rVV10": {"on_each_member's_sign": {"agree": 3, "disagree": 1}, "on_each_pair's_order": {"agree": 6, "disagree": 0}, "mean_difference": -2.13, "mean_absolute_difference_as_percent_of_the_mean_size": 71.2, "mean_absolute_difference_in_changes_between_members_as_percent_of_their_mean_size": 34.4}}}]}